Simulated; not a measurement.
{"formula": "BaMgF4", "space_group": "Cmc2_1", "property": "the electronic and static permittivities, Born charges and optical vibrations at Γ", "method": {"name": "the dielectric response, starting from the crystal as relaxed in HSE06+D3", "program": "our DFT code", "run_in": "HSE06+D3", "as_run": ["Our DFT code calculated the response to a field and the vibrations at Γ by perturbation theory in HSE06+D3, for the relaxed crystal. The force constants come from a coarser k-mesh than usual, and are corrected by the change that r²SCAN shows between the two."], "by_quantity": ["birefringence: HSE06+D3, of the electrons alone, at long wavelengths; in size", "refractive index: HSE06+D3, of the electrons alone, at long wavelengths"], "in_general": "Perturbation theory gives the electronic permittivity and, except in most magnets, the Born charges. Where it can't take the ground state's functional, another stands in. Harmonic vibrations give the ions' part. Against measurements, r²SCAN's electronic permittivity was typically 5% off (HSE06's 2%), at worst 31% high or 66% low, and the top frequency 3%. Across 120 crystals, r²SCAN's static permittivity was typically 4% off below 20, and 21% above. Our DFT code gives the electrons' response and force constants. A repeat uses VASP. Our own scripts take slopes where runs give only forces or Berry phases, impose symmetry and sum rules, find the modes, and apply Gonze and Lee's formulas."}, "notes": ["Our DFT code calculated the response to a field and the vibrations at Γ by perturbation theory in HSE06+D3, for the relaxed crystal. The force constants come from a coarser k-mesh than usual, and are corrected by the change that r²SCAN shows between the two."], "structure": {"cell": {"a": 4.091, "b": 14.433, "c": 5.794}, "sites": [["Ba", "4a", 0, 0.1485, 0], ["Mg", "4a", 0, 0.4145, 0.0385], ["F", "4a", 0, 0.0788, 0.5483], ["F", "4a", 0, 0.3034, 0.2335], ["F", "4a", 0, 0.3343, 0.7721], ["F", "4a", 0, 0.4743, 0.351]], "relaxed_in": "HSE06+D3", "starting_structure": "a measured one from the Crystallography Open Database"}, "values": {"electronic_permittivity": 2.18, "static_permittivity": 10.6, "refractive_index": 1.477, "birefringence": 0.029, "lowest_optical_vibration_at_Γ_in_cm⁻¹": 55, "highest_vibration_at_Γ_without_the_longitudinal_shift_in_cm⁻¹": 519, "highest_vibration_at_Γ_with_the_longitudinal_shift_in_cm⁻¹": 574}, "notes_on_the_results": {"notes": ["Electronic permittivity ε∞, with the ions held: 2.22 along a, 2.13 along b and 2.19 along c, with a mean of 2.18. Well below the gap and above the vibrations, the mean gives a refractive index of 1.477, and the birefringence is 0.029.", "Born charges in e, as means over directions: Ba +2.62 (principal values +2.31, +2.71 and +2.84), Mg +2.03, F1 −1.13 (principal values −1.29, −1.19 and −0.92), F2 −1.21 (principal values −1.42, −1.20 and −1.00), F3 −1.19 (principal values −1.30, −1.29 and −0.99), F4 −1.12. For a shift and a field along c they are +2.62, +2.09, −1.15, −1.19, −1.29 and −1.09.", "Static permittivity, with the ions free and the cell held: 7.90 along a, 15.7 along b and 8.16 along c, with a mean of 10.6. Of the 8.42 that the ions add to the mean, 3.33 comes from the vibration at 55 cm⁻¹ (kinetic energy 57% Ba and 38% F) and 0.76 from that at 160 cm⁻¹ (65% F and 25% Ba). The polar vibrations' mean frequency, weighted by what each adds and taken over inverse squares, is 79 cm⁻¹.", "Optical vibrations at Γ, without the longitudinal shift, run from 55 to 519 cm⁻¹, and number 33. The lowest one's kinetic energy is 57% Ba and 38% F, and the highest one's 67% F and 33% Mg. With the field that a long polar wave brings, the highest frequency in any direction is 574 cm⁻¹, and that vibration's kinetic energy is 50% Mg and 49% F."]}, "run_times": {"this_calculation": ["Our DFT code, HSE06+D3 DFPT Γ-point phonons with their ground state (12 atoms, 36 k-points): 22 min on 16 vCPUs (AMD EPYC).", "Our DFT code, r²SCAN DFPT Γ-point phonons with their ground state, 2 runs (12 atoms): 88 s (36 k-points) and 4.4 min (48 k-points) on 16 vCPUs.", "Our DFT code, HSE06 single point (12 atoms, 20 k-points): 14 s on 16 vCPUs (AMD EPYC).", "Our DFT code, HSE06 DFPT permittivity and Born charges with their ground state (12 atoms, 20 k-points): 2.3 min on 16 vCPUs (Intel Xeon).", "Together these used 8.0 vCPU-hours."]}}